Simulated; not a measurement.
{"material": "amorphous SiO₂/largely crystalline HfO₂ with an oxide layer of 50% Po and 50% Zr", "family": "dipole layers between amorphous silica and largely crystalline hafnia", "design": {"dopant": "Zr", "codopant": "Po", "share": 50}, "added_cations_1e14_per_cm2": {"Po": 3.63, "Zr": 3.63}, "method": "Learned potentials made this structure. NEP89 quenched the two films, and PET-MAD relaxed them, and then, with every mass set to 25 u, melted the middle of the stack at 5000 K, held it at 3200 K for 4.5 ps, cooled it to 1400 K in 9 ps and then to 100 K, and relaxed it. r²SCAN at 500 eV (PAW, Γ point, dipole correction) then relaxed it for up to 12 steps, towards 0.12 eV/Å. Atoms tagged 0 stayed where the potentials put them, and those tagged 2 moved as one body. The undoped stacks' and crystalline oxides' values were calculated beforehand in the DFT code, with the same PAW files. A threshold shift is the vacuum step of a blank, which is the same stack with a layer of HfO₂, less this stack's.", "check_against_measurements": "This method missed its check: for six elements, differences between mean shifts were 0.32 V off, where 0.25 was allowed and predicting no change gives 0.44. That supports a large change's direction, and not its size. The other quantities are unchecked. No measured shift was compared for Po. No measured shift was compared for Zr.", "limits": "There is no silicon channel, gate metal or fixed charge, and the layer was put at the interface by hand. The potentials have no explicit long-range electrostatics. PET-MAD's energies favour large dipoles more than r²SCAN's do, so it probably exaggerates differences between layers. The slab's free faces can set its gap. The melt's height is fixed by an assumed volume for each oxide, which the added thickness mostly repeats.", "note": "This is one small glass. Its step scatters from glass to glass by 0.6 to 1.2 V, depending on the layer, so only the mean of many is a prediction. A state's shares are as the DFT code divides it among the atoms, and another division would give other shares.", "zero_of_the_shifts": "The blank only adds HfO₂ to HfO₂, which should shift nothing, yet its vacuum step lies 0.26 ± 0.05 V from that of the stack with no layer, for an unknown cause. So the zero of these shifts is unsure by about that much, and those from the blank were mostly more negative than the measured ones.", "threshold_shift_of_all_cells_V": {"mean": -0.656, "standard_error": 0.065, "cells": 125, "mean_from_the_stack_with_no_layer": -0.385}, "r2SCAN": {"vacuum_step_hafnia_less_silica_eV": -0.104, "slab_gap_eV": 3.316, "highest_filled_state_shares": {"O": 0.95, "Si": 0.0, "Hf": 0.05, "Po": 0.0, "Zr": 0.0}, "lowest_empty_state_shares": {"O": 0.48, "Si": 0.01, "Hf": 0.02, "Po": 0.44, "Zr": 0.06}, "threshold_shift_V": -1.186, "largest_force_left_eV_per_angstrom": 0.81, "dopants": {"Po": {"effective_coordination_number": 3.51, "oxygen_bond_angstrom": 2.038, "share_of_its_oxygens_on_Si": 0.0, "share_of_its_oxygens_on_Hf": 0.69}, "Zr": {"effective_coordination_number": 5.19, "oxygen_bond_angstrom": 2.084, "share_of_its_oxygens_on_Si": 0.11, "share_of_its_oxygens_on_Hf": 0.74}}, "Si_O_Si_bridges": 47, "oxygens_on_one_Si": 2, "O_O_bonds": 0}, "structure_from_the_learned_potentials": {"cell_angstrom": [10.5, 10.5, 30.0], "elements": "O Si O Si O O O Si Si Si Si O O O O O O O Si O O O O O O O O Si Si O O O Si Si Si Si O O O O O Si O Si Si O O Si O O O Si Si Si O O Si O O O O O O O O O O Si Si O O Si O O O Hf Hf O O O O Hf Hf O O Hf O O O Hf Hf O Hf O O O O O O Hf Hf Hf O Hf Hf O O O O O O O O O Hf Hf Hf O O O O Hf Hf O O O Hf O O Hf O Hf Hf O Hf O O O O Hf O O O O O O O O Po O O O O O Zr O Po Zr Po O O O O Zr O Zr Po O", "tags": "000111001000100001110011001000101100001100001110000111111100111110111110122111221122221221111121112222111211111111122221222222111121212122122222111111111111111111111111", "positions_angstrom": [[5.39, 8.342, 6.065], [2.246, 3.444, 6.149], [2.34, 6.485, 8.133], [2.637, 8.93, 11.64], [8.998, 5.197, 10.896], [9.141, 9.228, 12.731], [1.194, 2.421, 5.431], [0.856, 8.887, 6.647], [7.628, 4.534, 10.313], [4.861, 2.137, 6.763], [2.404, 6.354, 6.504], [0.125, 1.775, 7.756], [9.993, 9.382, 10.31], [1.341, 10.381, 6.21], [5.27, 7.155, 8.381], [6.27, 3.005, 6.775], [5.158, 4.375, 8.624], [2.959, 3.924, 9.938], [1.83, 1.292, 11.376], [5.696, 6.768, 12.87], [3.773, 2.955, 5.856], [7.704, 4.504, 8.659], [8.075, 0.755, 13.826], [3.754, 5.137, 12.055], [3.962, 6.274, 6.135], [1.108, 8.76, 8.245], [2.57, 8.053, 10.276], [6.443, 4.4, 7.628], [5.823, 9.786, 6.679], [7.312, 9.922, 6.09], [7.809, 0.042, 10.994], [1.628, 7.661, 5.909], [5.38, 5.364, 12.139], [6.096, 2.72, 11.906], [0.986, 2.712, 8.736], [5.941, 8.342, 9.236], [6.418, 5.698, 6.636], [5.719, 9.681, 8.307], [2.848, 0.036, 11.383], [1.168, 8.722, 12.305], [4.353, 1.982, 8.315], [0.433, 1.247, 6.253], [5.031, 0.62, 6.205], [8.786, 10.09, 6.642], [10.427, 9.634, 11.853], [5.302, 8.37, 10.696], [3.777, 8.469, 12.665], [1.553, 7.498, 9.146], [9.752, 8.802, 6.38], [9.444, 0.815, 5.791], [1.853, 4.984, 5.814], [2.582, 4.153, 11.499], [0.036, 5.167, 10.39], [5.336, 8.265, 12.312], [0.431, 0.71, 12.051], [3.016, 7.937, 16.483], [7.762, 10.183, 12.637], [6.412, 9.306, 12.888], [0.121, 3.906, 9.384], [8.699, 10.322, 8.258], [7.57, 8.331, 9.498], [4.972, 2.709, 10.741], [6.318, 5.411, 10.791], [0.342, 6.621, 9.766], [1.538, 1.692, 9.856], [2.088, 3.343, 7.748], [4.12, 9.999, 14.935], [8.489, 9.674, 9.733], [4.322, 3.223, 9.364], [7.475, 3.076, 11.068], [6.267, 0.099, 16.128], [5.295, 6.881, 6.779], [9.29, 9.08, 17.215], [7.842, 0.546, 24.565], [7.514, 9.296, 22.751], [7.903, 4.564, 19.346], [7.499, 1.049, 19.177], [0.968, 9.247, 18.977], [10.283, 0.551, 24.514], [4.985, 9.302, 22.555], [1.913, 0.057, 17.002], [4.652, 9.225, 16.731], [1.151, 4.046, 23.04], [2.591, 4.044, 24.566], [5.032, 7.55, 24.513], [8.988, 5.796, 24.14], [3.7, 0.51, 20.694], [7.842, 4.046, 24.569], [2.264, 2.296, 22.752], [10.376, 2.145, 20.378], [7.671, 7.86, 18.063], [6.226, 0.69, 20.894], [5.135, 5.784, 20.387], [8.722, 8.009, 19.761], [2.592, 0.545, 24.566], [9.09, 0.367, 20.226], [9.653, 5.417, 19.433], [1.057, 0.525, 20.901], [7.514, 2.297, 22.753], [3.736, 5.795, 24.141], [3.737, 9.294, 24.14], [6.401, 4.047, 23.041], [5.897, 2.432, 18.798], [4.523, 3.077, 17.279], [10.097, 9.142, 20.438], [2.264, 9.296, 22.752], [1.218, 6.703, 17.814], [3.733, 6.523, 19.126], [0.91, 7.502, 20.931], [0.881, 3.833, 20.921], [8.539, 2.748, 19.905], [6.429, 4.191, 20.857], [5.989, 2.835, 15.755], [5.925, 7.813, 16.95], [4.64, 2.346, 20.424], [1.15, 0.546, 23.041], [8.988, 2.296, 24.142], [10.283, 4.051, 24.51], [10.237, 2.303, 22.556], [8.49, 6.513, 16.536], [7.842, 7.546, 24.566], [1.152, 7.546, 23.038], [8.987, 9.296, 24.141], [2.592, 7.544, 24.564], [10.236, 9.305, 22.554], [10.235, 5.805, 22.555], [5.168, 9.511, 20.326], [3.88, 4.14, 20.347], [6.681, 9.613, 18.865], [1.043, 8.648, 17.034], [2.264, 5.794, 22.752], [2.306, 0.331, 19.178], [6.401, 7.546, 23.04], [2.635, 4.062, 17.244], [6.401, 0.545, 23.04], [5.813, 1.444, 12.793], [7.514, 5.795, 22.754], [10.283, 7.551, 24.511], [5.023, 5.019, 16.919], [3.737, 2.295, 24.142], [4.986, 2.302, 22.558], [5.032, 4.05, 24.513], [5.032, 0.547, 24.512], [4.985, 5.804, 22.556], [6.721, 6.165, 19.033], [3.419, 1.94, 18.587], [0.36, 8.07, 15.212], [5.892, 4.035, 12.915], [9.138, 7.218, 14.725], [8.597, 3.894, 14.618], [1.13, 4.896, 11.586], [7.809, 4.032, 17.456], [10.229, 1.141, 15.53], [8.309, 1.231, 17.454], [5.188, 1.072, 14.742], [0.959, 3.359, 15.158], [1.08, 5.741, 19.839], [3.234, 6.088, 17.324], [6.971, 4.668, 15.799], [3.952, 9.552, 18.652], [2.35, 2.645, 12.159], [7.92, 8.721, 14.971], [0.813, 1.914, 18.592], [1.641, 2.141, 16.679], [5.752, 7.668, 20.944], [8.43, 0.012, 15.96], [9.982, 2.543, 14.054], [3.592, 1.988, 15.833]]}, "structure_after_r2SCAN": {"cell_angstrom": [10.5, 10.5, 30.0], "elements": "O Si O Si O O O Si Si Si Si O O O O O O O Si O O O O O O O O Si Si O O O Si Si Si Si O O O O O Si O Si Si O O Si O O O Si Si Si O O Si O O O O O O O O O O Si Si O O Si O O O Hf Hf O O O O Hf Hf O O Hf O O O Hf Hf O Hf O O O O O O Hf Hf Hf O Hf Hf O O O O O O O O O Hf Hf Hf O O O O Hf Hf O O O Hf O O Hf O Hf Hf O Hf O O O O Hf O O O O O O O O Po O O O O O Zr O Po Zr Po O O O O Zr O Zr Po O", "tags": "000111001000100001110011001000101100001100001110000111111100111110111110122111221122221221111121112222111211111111122221222222111121212122122222111111111111111111111111", "positions_angstrom": [[5.39, 8.342, 6.065], [2.246, 3.444, 6.149], [2.34, 6.485, 8.133], [2.65, 8.904, 11.635], [9.007, 5.182, 10.902], [9.188, 9.287, 12.762], [1.194, 2.421, 5.431], [0.856, 8.887, 6.647], [7.645, 4.509, 10.312], [4.861, 2.137, 6.763], [2.404, 6.354, 6.504], [0.125, 1.775, 7.756], [9.988, 9.336, 10.304], [1.341, 10.381, 6.21], [5.27, 7.155, 8.381], [6.27, 3.005, 6.775], [5.158, 4.375, 8.624], [2.969, 3.915, 9.936], [1.862, 1.256, 11.334], [5.667, 6.689, 12.887], [3.773, 2.955, 5.856], [7.704, 4.504, 8.659], [7.88, 0.621, 13.969], [3.783, 5.041, 12.098], [3.962, 6.274, 6.135], [1.108, 8.76, 8.245], [2.581, 8.029, 10.269], [6.443, 4.4, 7.628], [5.823, 9.786, 6.679], [7.312, 9.922, 6.09], [7.817, 0.009, 11.006], [1.628, 7.661, 5.909], [5.409, 5.275, 12.165], [6.141, 2.645, 11.866], [0.986, 2.712, 8.736], [5.941, 8.342, 9.236], [6.418, 5.698, 6.636], [5.719, 9.681, 8.307], [2.873, 0.001, 11.339], [1.177, 8.707, 12.29], [4.353, 1.982, 8.315], [0.433, 1.247, 6.253], [5.031, 0.62, 6.205], [8.786, 10.09, 6.642], [10.441, 9.627, 11.837], [5.31, 8.314, 10.699], [3.78, 8.43, 12.658], [1.553, 7.498, 9.146], [9.752, 8.802, 6.38], [9.444, 0.815, 5.791], [1.853, 4.984, 5.814], [2.597, 4.115, 11.502], [0.048, 5.159, 10.404], [5.341, 8.187, 12.321], [0.459, 0.694, 11.985], [3.431, 7.791, 16.504], [7.756, 10.14, 12.668], [6.475, 9.164, 12.87], [0.121, 3.906, 9.384], [8.699, 10.322, 8.258], [7.571, 8.322, 9.472], [4.978, 2.694, 10.736], [6.334, 5.367, 10.807], [0.352, 6.61, 9.77], [1.575, 1.679, 9.818], [2.088, 3.343, 7.748], [4.636, 9.821, 14.95], [8.489, 9.66, 9.738], [4.333, 3.218, 9.369], [7.5, 3.026, 11.001], [6.591, -0.039, 16.374], [5.295, 6.881, 6.779], [9.388, 8.882, 17.321], [8.303, 0.38, 24.649], [7.975, 9.13, 22.836], [8.411, 4.435, 19.476], [7.94, 0.892, 19.3], [1.286, 9.096, 18.974], [10.744, 0.385, 24.598], [5.446, 9.136, 22.639], [2.394, -0.127, 17.053], [5.034, 9.139, 16.847], [1.613, 3.88, 23.124], [3.052, 3.879, 24.651], [5.494, 7.385, 24.598], [9.449, 5.63, 24.224], [4.107, 0.373, 20.764], [8.303, 3.88, 24.653], [2.726, 2.13, 22.837], [10.82, 1.978, 20.49], [7.964, 7.733, 18.242], [6.643, 0.517, 20.992], [5.586, 5.59, 20.498], [9.093, 7.842, 19.895], [3.053, 0.379, 24.65], [9.522, 0.193, 20.327], [10.156, 5.297, 19.444], [1.488, 0.333, 20.978], [7.975, 2.132, 22.837], [4.198, 5.63, 24.226], [4.198, 9.129, 24.224], [6.863, 3.882, 23.126], [6.291, 2.189, 18.902], [5.042, 2.868, 17.36], [10.508, 8.951, 20.536], [2.725, 9.13, 22.836], [1.752, 6.502, 17.877], [4.149, 6.32, 19.252], [1.39, 7.36, 20.99], [1.33, 3.679, 20.976], [8.989, 2.59, 19.99], [6.88, 4.006, 20.943], [6.481, 2.669, 15.816], [6.135, 7.594, 17.125], [5.078, 2.167, 20.56], [1.612, 0.38, 23.125], [9.449, 2.131, 24.226], [10.744, 3.886, 24.595], [10.698, 2.137, 22.64], [8.773, 6.348, 16.651], [8.304, 7.38, 24.65], [1.613, 7.38, 23.122], [9.448, 9.13, 24.225], [3.053, 7.379, 24.649], [10.697, 9.139, 22.639], [10.697, 5.639, 22.639], [5.56, 9.336, 20.442], [4.313, 3.944, 20.437], [7.018, 9.462, 18.97], [1.576, 8.415, 17.081], [2.725, 5.629, 22.836], [2.704, 0.123, 19.268], [6.863, 7.38, 23.125], [3.178, 3.932, 17.322], [6.862, 0.38, 23.124], [5.893, 1.328, 12.686], [7.976, 5.629, 22.838], [10.744, 7.385, 24.595], [5.551, 4.825, 17.06], [4.198, 2.129, 24.226], [5.448, 2.136, 22.642], [5.493, 3.884, 24.597], [5.494, 0.382, 24.597], [5.447, 5.639, 22.641], [7.139, 5.95, 19.139], [3.796, 1.717, 18.541], [0.608, 8.042, 15.361], [5.968, 3.944, 12.905], [9.421, 7.117, 14.892], [9.09, 3.825, 14.815], [1.15, 4.871, 11.585], [8.242, 3.85, 17.605], [10.407, 0.823, 15.409], [8.701, 1.092, 17.554], [5.698, 0.903, 14.774], [1.389, 3.065, 15.32], [1.574, 5.582, 19.916], [3.827, 5.963, 17.399], [7.43, 4.512, 15.968], [4.284, 9.296, 18.798], [2.347, 2.604, 12.138], [8.108, 8.533, 14.995], [1.245, 1.72, 18.682], [2.222, 1.981, 16.873], [6.176, 7.498, 21.004], [8.688, -0.178, 16.093], [10.379, 2.397, 14.23], [4.102, 1.804, 15.898]]}, "run_times": ["melt and quench of 2 cells with the learned potential PET-MAD, 64 runs (168 atoms): 2,238 to 5,325 s each on 4 vCPUs (AMD EPYC, Intel Xeon).", "r²SCAN relaxation, 127 runs (168 atoms): 553 to 5,381 s each on 16 vCPUs (AMD EPYC, Intel Xeon).", "HSE06 single point, 4 runs (168 atoms): 785 to 1,457 s each on 16 vCPUs (AMD EPYC, Intel Xeon)."]}